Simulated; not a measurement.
{"material": "amorphous SiO₂/largely crystalline HfO₂ with an oxide layer of 75% Na and 25% Ta", "family": "dipole layers between amorphous silica and largely crystalline hafnia", "design": {"dopant": "Na", "codopant": "Ta", "share": 25}, "added_cations_1e14_per_cm2": {"Na": 5.44, "Ta": 1.81}, "method": "Learned potentials made this structure. NEP89 quenched the two films, and PET-MAD relaxed them, and then, with every mass set to 25 u, melted the middle of the stack at 5000 K, held it at 3200 K for 4.5 ps, cooled it to 1400 K in 9 ps and then to 100 K, and relaxed it. r²SCAN at 500 eV (PAW, Γ point, dipole correction) then relaxed it for up to 12 steps, towards 0.12 eV/Å. Atoms tagged 0 stayed where the potentials put them, and those tagged 2 moved as one body. The undoped stacks' and crystalline oxides' values were calculated beforehand in the DFT code, with the same PAW files. A threshold shift is the vacuum step of a blank, which is the same stack with a layer of HfO₂, less this stack's.", "check_against_measurements": "This method missed its check: for six elements, differences between mean shifts were 0.32 V off, where 0.25 was allowed and predicting no change gives 0.44. That supports a large change's direction, and not its size. The other quantities are unchecked. No measured shift was compared for Na.", "limits": "There is no silicon channel, gate metal or fixed charge, and the layer was put at the interface by hand. The potentials have no explicit long-range electrostatics. PET-MAD's energies favour large dipoles more than r²SCAN's do, so it probably exaggerates differences between layers. The slab's free faces can set its gap. The melt's height is fixed by an assumed volume for each oxide, which the added thickness mostly repeats.", "note": "This is one small glass. Its step scatters from glass to glass by 0.6 to 1.2 V, depending on the layer, so only the mean of many is a prediction. A state's shares are as the DFT code divides it among the atoms, and another division would give other shares.", "zero_of_the_shifts": "The blank only adds HfO₂ to HfO₂, which should shift nothing, yet its vacuum step lies 0.26 ± 0.05 V from that of the stack with no layer, for an unknown cause. So the zero of these shifts is unsure by about that much, and those from the blank were mostly more negative than the measured ones.", "threshold_shift_of_all_cells_V": {"mean": -1.334, "standard_error": 0.088, "cells": 127, "mean_from_the_stack_with_no_layer": -1.066}, "r2SCAN": {"vacuum_step_hafnia_less_silica_eV": 0.444, "slab_gap_eV": 3.512, "highest_filled_state_shares": {"O": 0.95, "Si": 0.0, "Hf": 0.05, "Ta": 0.01, "Na": 0.0}, "lowest_empty_state_shares": {"O": 0.64, "Si": 0.28, "Hf": 0.01, "Ta": 0.0, "Na": 0.06}, "threshold_shift_V": -1.178, "largest_force_left_eV_per_angstrom": 0.652, "dopants": {"Na": {"effective_coordination_number": 4.02, "oxygen_bond_angstrom": 2.374, "share_of_its_oxygens_on_Si": 0.77, "share_of_its_oxygens_on_Hf": 0.38}, "Ta": {"effective_coordination_number": 6.05, "oxygen_bond_angstrom": 1.996, "share_of_its_oxygens_on_Si": 0.25, "share_of_its_oxygens_on_Hf": 0.75}}, "Si_O_Si_bridges": 43, "oxygens_on_one_Si": 11, "O_O_bonds": 0}, "structure_from_the_learned_potentials": {"cell_angstrom": [10.5, 10.5, 29.0], "elements": "O O Si O O O O O O O Si O O O Si Si O O Si Si O O Si Si O O Si O Si Si O Si Si Si Si Si O Si Si O Si O Si O O O O O Si O O O O O O Si O O O O O O O Si O O Si O O O O O O Hf Hf Hf O O O Hf O O O O O Hf O O O Hf Hf Hf O O O Hf O O O O O Hf O O O O O O O Hf O O O O Hf O Hf O O Hf Hf O O O Hf O O O O O Hf O Hf Hf Hf Hf O Hf O O O Hf O Hf Ta Na O O O O Na O O O Na Na O Ta Na Na", "tags": "1010001011010010111101101000001110001111111110101111000010000010000101112211222121112211111212222121121221212212111112122111222222211112111222211111111111111111", "positions_angstrom": [[8.532, 9.048, 10.247], [10.096, 2.97, 6.349], [1.356, 8.448, 10.837], [10.276, 7.886, 8.472], [8.275, 9.634, 7.828], [0.673, 5.413, 7.59], [8.374, 5.369, 10.466], [6.567, 9.819, 5.684], [1.214, 6.913, 10.122], [4.295, 0.941, 13.896], [7.968, 6.648, 6.698], [6.316, 6.827, 14.228], [10.433, 0.871, 7.893], [6.603, 4.826, 8.69], [6.514, 8.121, 13.326], [10.237, 1.318, 6.338], [6.346, 1.718, 12.28], [5.816, 4.461, 15.157], [7.198, 3.716, 14.77], [3.456, 4.49, 12.27], [8.426, 7.992, 5.842], [3.875, 1.404, 11.27], [7.134, 3.1, 11.867], [3.906, 7.888, 8.248], [3.879, 6.005, 11.86], [9.047, 0.356, 5.714], [1.273, 0.52, 8.724], [5.052, 3.951, 6.868], [8.095, 9.594, 6.216], [8.754, 8.41, 8.78], [8.382, 2.765, 10.864], [4.533, 7.37, 11.177], [3.254, 2.388, 10.136], [2.573, 0.771, 6.184], [4.541, 2.48, 7.319], [5.128, 10.182, 6.349], [2.639, 8.351, 11.767], [1.791, 4.324, 15.0], [8.985, 9.003, 11.844], [8.012, 7.946, 12.624], [6.763, 5.352, 10.212], [5.245, 8.332, 12.318], [4.682, 1.792, 12.65], [2.987, 3.814, 10.85], [6.156, 4.11, 11.081], [2.347, 10.496, 7.62], [6.992, 2.139, 15.036], [4.578, 6.407, 8.099], [9.394, 4.052, 10.372], [0.752, 3.057, 15.188], [5.977, 6.682, 10.595], [0.16, 4.224, 11.218], [7.896, 7.128, 8.267], [5.435, 1.147, 7.031], [3.135, 2.264, 6.523], [9.962, 4.317, 7.311], [8.804, 10.437, 12.554], [4.354, 2.448, 8.925], [2.32, 7.533, 8.009], [6.473, 6.124, 6.34], [8.878, 5.3, 6.588], [1.109, 0.936, 5.504], [4.156, 8.232, 9.804], [0.96, 6.769, 8.484], [9.624, 3.639, 8.758], [4.681, 8.892, 7.234], [5.628, 5.337, 7.491], [1.857, 1.81, 9.502], [3.78, 10.468, 5.425], [0.014, 8.448, 11.847], [4.473, 3.404, 12.934], [1.12, 9.793, 9.837], [5.758, 5.696, 21.565], [7.012, 2.194, 23.146], [10.077, 4.093, 16.578], [5.958, 2.394, 19.457], [8.481, 5.698, 21.751], [5.758, 2.195, 21.564], [5.72, 0.445, 23.521], [3.322, 7.682, 18.12], [5.719, 7.451, 23.52], [9.812, 0.51, 19.726], [2.156, 3.644, 19.854], [2.163, 9.398, 17.795], [0.466, 3.947, 23.512], [9.597, 7.446, 22.039], [7.176, 3.972, 19.501], [9.825, 7.463, 19.933], [7.137, 1.366, 18.337], [3.344, 0.481, 18.482], [7.775, 0.478, 14.251], [7.015, 9.193, 23.146], [8.918, 0.195, 15.765], [3.233, 2.197, 21.76], [5.761, 9.191, 21.562], [9.595, 3.946, 22.038], [0.466, 0.446, 23.513], [5.292, 5.249, 17.663], [8.482, 9.195, 21.752], [0.696, 5.483, 15.383], [4.642, 9.345, 17.989], [4.345, 7.449, 22.05], [7.107, 7.235, 19.545], [8.162, 7.444, 23.569], [2.907, 3.946, 23.572], [4.575, 7.456, 19.781], [5.719, 3.949, 23.521], [10.008, 3.973, 19.973], [8.16, 3.946, 23.564], [1.757, 9.195, 23.146], [6.568, 9.461, 14.231], [0.465, 7.446, 23.513], [8.353, 4.435, 15.61], [1.918, 0.446, 19.852], [6.034, 5.514, 19.51], [2.329, 4.644, 13.457], [8.765, 0.437, 17.832], [0.508, 5.69, 21.556], [9.83, 2.206, 17.587], [1.759, 5.694, 23.145], [7.014, 5.696, 23.146], [9.966, 9.105, 17.832], [4.85, 0.458, 19.946], [2.112, 1.942, 17.777], [9.596, 0.447, 22.04], [3.23, 9.199, 21.76], [2.906, 0.447, 23.575], [3.231, 5.698, 21.759], [0.505, 2.194, 21.558], [8.162, 0.445, 23.568], [4.346, 0.447, 22.051], [7.517, 9.342, 18.312], [8.657, 7.56, 18.256], [0.735, 9.254, 19.421], [5.94, 9.061, 19.456], [4.347, 3.949, 22.049], [1.769, 7.53, 19.503], [0.601, 2.342, 19.352], [2.757, 5.714, 18.312], [0.507, 9.192, 21.558], [8.478, 2.195, 21.752], [1.759, 2.196, 23.144], [2.905, 7.446, 23.573], [0.749, 5.609, 19.372], [3.092, 3.811, 18.148], [8.881, 6.553, 14.834], [7.31, 6.955, 16.736], [7.672, 3.828, 13.205], [9.801, 5.887, 17.819], [4.574, 4.025, 19.865], [0.816, 5.965, 12.262], [4.193, 7.231, 16.253], [1.05, 4.091, 17.914], [4.499, 2.303, 17.983], [3.584, 9.426, 13.473], [4.638, 2.473, 15.58], [3.014, 4.068, 16.076], [5.736, 6.205, 16.047], [0.813, 1.031, 16.014], [8.432, 1.019, 9.45]]}, "structure_after_r2SCAN": {"cell_angstrom": [10.5, 10.5, 29.0], "elements": "O O Si O O O O O O O Si O O O Si Si O O Si Si O O Si Si O O Si O Si Si O Si Si Si Si Si O Si Si O Si O Si O O O O O Si O O O O O O Si O O O O O O O Si O O Si O O O O O O Hf Hf Hf O O O Hf O O O O O Hf O O O Hf Hf Hf O O O Hf O O O O O Hf O O O O O O O Hf O O O O Hf O Hf O O Hf Hf O O O Hf O O O O O Hf O Hf Hf Hf Hf O Hf O O O Hf O Hf Ta Na O O O O Na O O O Na Na O Ta Na Na", "tags": "1010001011010010111101101000001110001111111110101111000010000010000101112211222121112211111212222121121221212212111112122111222222211112111222211111111111111111", "positions_angstrom": [[8.594, 9.083, 10.228], [10.096, 2.97, 6.349], [1.428, 8.441, 10.835], [10.276, 7.886, 8.472], [8.275, 9.634, 7.828], [0.673, 5.413, 7.59], [8.326, 5.353, 10.485], [6.567, 9.819, 5.684], [1.212, 6.909, 10.129], [4.21, 0.89, 13.848], [7.968, 6.648, 6.698], [6.534, 6.931, 14.249], [10.433, 0.871, 7.893], [6.603, 4.826, 8.69], [6.6, 8.199, 13.279], [10.237, 1.318, 6.338], [6.212, 1.7, 12.196], [5.692, 4.541, 14.927], [7.08, 3.753, 14.685], [3.394, 4.522, 12.145], [8.426, 7.992, 5.842], [3.747, 1.384, 11.209], [7.001, 3.08, 11.778], [3.906, 7.888, 8.248], [3.934, 6.003, 11.816], [9.047, 0.356, 5.714], [1.273, 0.52, 8.724], [5.052, 3.951, 6.868], [8.095, 9.594, 6.216], [8.754, 8.41, 8.78], [8.222, 2.748, 10.747], [4.449, 7.465, 11.21], [3.204, 2.407, 10.081], [2.573, 0.771, 6.184], [4.541, 2.48, 7.319], [5.128, 10.182, 6.349], [2.761, 8.271, 11.72], [1.659, 4.518, 14.758], [9.069, 9.094, 11.818], [8.091, 8.024, 12.567], [6.709, 5.401, 10.216], [5.269, 8.347, 12.359], [4.542, 1.748, 12.59], [2.948, 3.864, 10.715], [6.051, 4.16, 11.074], [2.347, 10.496, 7.62], [6.819, 2.2, 15.03], [4.578, 6.407, 8.099], [9.308, 4.007, 10.358], [0.667, 3.241, 15.015], [5.961, 6.753, 10.579], [0.032, 4.087, 11.282], [7.896, 7.128, 8.267], [5.435, 1.147, 7.031], [3.135, 2.264, 6.523], [9.962, 4.317, 7.311], [8.829, 10.549, 12.445], [4.354, 2.448, 8.925], [2.32, 7.533, 8.009], [6.473, 6.124, 6.34], [8.878, 5.3, 6.588], [1.109, 0.936, 5.504], [4.186, 8.296, 9.768], [0.96, 6.769, 8.484], [9.624, 3.639, 8.758], [4.681, 8.892, 7.234], [5.628, 5.337, 7.491], [1.814, 1.854, 9.434], [3.78, 10.468, 5.425], [0.1, 8.531, 11.847], [4.299, 3.359, 12.862], [1.196, 9.791, 9.838], [5.838, 6.029, 21.236], [7.093, 2.527, 22.817], [9.997, 4.286, 16.404], [6.01, 2.715, 19.164], [8.562, 6.031, 21.423], [5.839, 2.528, 21.235], [5.801, 0.778, 23.192], [3.336, 8.024, 17.832], [5.8, 7.784, 23.192], [9.878, 0.772, 19.45], [2.225, 4.018, 19.532], [2.18, 9.72, 17.459], [0.546, 4.28, 23.184], [9.678, 7.779, 21.71], [7.192, 4.286, 18.876], [9.938, 7.725, 19.605], [7.118, 1.143, 18.628], [3.383, 0.821, 18.145], [7.737, 0.659, 14.102], [7.096, 9.526, 22.817], [8.975, 0.496, 15.529], [3.314, 2.53, 21.432], [5.842, 9.524, 21.234], [9.676, 4.279, 21.709], [0.547, 0.779, 23.185], [4.917, 5.353, 17.44], [8.563, 9.528, 21.424], [0.528, 5.669, 15.026], [4.678, 9.705, 17.628], [4.426, 7.782, 21.722], [7.202, 7.673, 19.479], [8.243, 7.778, 23.24], [2.988, 4.28, 23.244], [4.678, 7.801, 19.368], [5.8, 4.282, 23.192], [10.059, 4.297, 19.641], [8.241, 4.279, 23.236], [1.838, 9.528, 22.817], [6.653, 9.557, 14.159], [0.546, 7.779, 23.185], [8.218, 4.522, 15.486], [1.942, 0.801, 19.504], [6.104, 5.893, 19.136], [2.198, 4.741, 13.22], [8.785, 0.615, 17.646], [0.589, 6.023, 21.228], [9.766, 2.436, 17.386], [1.84, 6.027, 22.816], [7.095, 6.029, 22.817], [9.967, 9.383, 17.6], [4.77, 0.779, 19.644], [2.184, 2.308, 17.448], [9.677, 0.78, 21.711], [3.311, 9.532, 21.432], [2.987, 0.78, 23.247], [3.312, 6.031, 21.43], [0.586, 2.527, 21.23], [8.243, 0.778, 23.239], [4.427, 0.78, 21.723], [7.483, 9.446, 17.642], [8.652, 7.788, 18.063], [0.81, 9.583, 19.13], [6.045, 9.53, 19.061], [4.428, 4.282, 21.72], [1.899, 7.902, 19.294], [0.68, 2.657, 19.054], [2.605, 6.102, 17.932], [0.588, 9.525, 21.23], [8.559, 2.528, 21.423], [1.84, 2.529, 22.816], [2.986, 7.78, 23.245], [0.778, 5.944, 19.066], [3.138, 4.195, 17.824], [8.862, 6.64, 14.73], [6.982, 6.766, 17.001], [7.626, 3.686, 13.134], [9.779, 6.182, 17.471], [4.677, 4.374, 19.619], [0.495, 5.922, 12.269], [4.177, 7.482, 15.91], [1.045, 4.377, 17.611], [4.588, 2.628, 17.686], [3.829, 9.237, 13.99], [4.421, 2.636, 15.326], [2.947, 4.393, 15.764], [5.586, 6.253, 15.866], [0.799, 1.182, 15.727], [8.37, 0.937, 9.478]]}, "run_times": ["melt and quench of 2 cells with the learned potential PET-MAD, 64 runs (160 atoms): 1,994 to 6,026 s each on 4 vCPUs (AMD EPYC, Intel Xeon).", "r²SCAN relaxation, 127 runs (160 atoms): 106 to 1,113 s each on 16 vCPUs (AMD EPYC, Intel Xeon).", "HSE06 single point, 4 runs (160 atoms): 590 to 739 s each on 16 vCPUs (AMD EPYC, Intel Xeon)."]}